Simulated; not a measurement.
{"formula": "CrNi6Ag", "space_group": "P4/mmm", "property": "orbital make-up of the electronic states", "method": {"name": "r²SCAN, with Löwdin's projections of the states", "program": "our DFT code", "known_error": "In our tests on 61 crystals, our DFT code and VASP agreed within 0.05 eV on a centre and 1 point on a share nine times in ten, but another choice of orbitals often changes a share by 10 to 60% of itself, and typically moves a centre by 0.1 eV, or by 0.3 for an early metal's d and 0.7 for a metal's p."}, "notes": ["Our DFT code projects the states on free atoms' orbitals, made orthogonal by Löwdin's method, and our own script averages over energy, so counts and shares are approximate.", "A shell's centre is the mean energy of the middle 80% of its filled states, over all its element's atoms, and its marks are the means around their 10% and 90% points. Its count includes its share of the bonds, so a formally empty shell has one too.", "Energies are from the Fermi level, and states are counted down to −12 eV, or −17 for Cr 3d. A shell may have gaps between its marks, so its centre is a mean and needn't be a level. Weight in a distant band can pull a mark far out, and the centre too.", "Densities of states are of both spins, and are converged to about 5%, except beside narrow peaks and in dips. Those at the Fermi level are averaged over about 0.1 eV, so beside a steep edge they take in its tail.", "The rest of the states lies in shells that aren't named, such as most elements' outer s, or in no orbital, as between the atoms. Most metals' empty p shells aren't projected on, so their neighbours' counts and shares take in part of that weight.", "The remaining notes are on the crystal's structure and ground state.", "r²SCAN puts the magnetic metals Cr, Fe and Co too low in energy beside many of their compounds, so one that has been made can seem unstable, most of all where that element is among its competing phases.", "r²SCAN can give a metal moments that are too large, or that the real one lacks, and can choose the wrong order."], "caution": "The crystal's structure or ground state is in some doubt; see the notes after the results.", "values": {"filled_shells": {"Cr 3d": {"electrons_per_atom": 5.1, "centre_eV": -2.52, "lower_mark_eV": -4.5, "upper_mark_eV": -0.4}, "Ni 3d": {"electrons_per_atom": 8.8, "centre_eV": -1.96, "lower_mark_eV": -3.8, "upper_mark_eV": -0.6}, "Ag 4d": {"electrons_per_atom": 9.8, "centre_eV": -5.4, "lower_mark_eV": -6.2, "upper_mark_eV": -2.6}}, "states_at_the_fermi_level_per_eV_per_atom": 1.05, "mean_states_per_eV_per_atom_in_ranges_from_the_fermi_level": {"−1.5 to 0 eV": 1.94, "−0.3 to 0 eV": 1.03, "0 to 0.3 eV": 1.07, "0 to 1.5 eV": 0.66}, "shares_at_the_fermi_level_percent": {"Ni 3d": 76, "Cr 3d": 15, "Ag 4d": 2, "the rest": 7}, "states_at_the_fermi_level_per_eV_per_atom_of_its_element": {"Cr 3d": 1.3, "Ni 3d": 1.06, "Ag 4d": 0.15}}, "structure": {"cell": {"a": 3.587, "c": 7.176}, "sites": [["Cr", "1a", 0, 0, 0], ["Ni", "1c", 0.5, 0.5, 0], ["Ni", "1d", 0.5, 0.5, 0.5], ["Ni", "4i", 0, 0.5, 0.2379], ["Ag", "1b", 0, 0, 0.5]], "relaxed_in": "r²SCAN", "starting_structure": "a guess, made by putting other elements into a known structure and scaling its cell"}, "ground_state": {"method": "r²SCAN", "program": "our DFT code", "energy_above_hull_meV_per_atom": 146, "magnetic_order": "ferrimagnetic"}, "notes_on_the_results": {"notes": ["Within 1.5 eV of the Fermi level the density of states, per eV and atom and averaged over about 0.1 eV, is highest (2.68) at −1.40 eV. Within 1.5 eV of the Fermi level it is lowest (0.41) at +1.20 eV.", "The remaining notes are on the crystal's structure and ground state.", "In its magnetic order, a distortion shifts atoms by up to 0.01 Å, which is averaged out in the structure that is given."]}, "run_times": {"this_property": ["Our DFT code, r²SCAN single point with density of states (16 atoms, 8×8×8 k-mesh, 14×14×14 k-mesh for the density of states, spin-polarised): 1.8 min on 16 vCPUs (AMD EPYC)."]}}